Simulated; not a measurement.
{"formula": "PBr7", "space_group": "Pnma", "property": "orbital make-up of the electronic states", "method": {"name": "r²SCAN+rVV10, with Löwdin's projections of the states", "program": "our DFT code", "known_error": "In our tests on 61 crystals, our DFT code and VASP agreed within 0.05 eV on a centre and 1 point on a share nine times in ten, but another choice of orbitals often changes a share by 10 to 60% of itself, and typically moves a centre by 0.1 eV, or by 0.3 for an early metal's d and 0.7 for a metal's p."}, "notes": ["Our DFT code projects the states on free atoms' orbitals, made orthogonal by Löwdin's method, and our own script averages over energy, so counts and shares are approximate.", "A shell's centre is the mean energy of the middle 80% of its filled states, over all its element's atoms, and its marks are the means around their 10% and 90% points. Its count includes its share of the bonds, so a formally empty shell has one too.", "Energies are from the valence-band top, and states are counted down to −17 eV. A shell may have gaps between its marks, so its centre is a mean and needn't be a level. Weight in a distant band can pull a mark far out, and the centre too.", "The shares of the highest filled and the lowest empty state are means over any states that are degenerate with them. Those within 0.3 eV can differ, since a flatter band nearby can outweigh that state.", "The rest of the states lies in shells that aren't named, such as most elements' outer s, or in no orbital, as between the atoms.", "These states are calculated without spin–orbit coupling, which would split Br 4p.", "The remaining notes are on the crystal's structure and ground state.", "The gap of a halide in r²SCAN+rVV10 is typically 25 to 35% too narrow, by our tests."], "values": {"filled_shells": {"P 3p": {"electrons_per_atom": 2.7, "centre_eV": null, "lower_mark_eV": null, "upper_mark_eV": -4.5}, "Br 4p": {"electrons_per_atom": 5.1, "centre_eV": -2.39, "lower_mark_eV": -5.5, "upper_mark_eV": -0.4}}, "shares_within_0.3_eV_of_the_valence_band_top_percent": {"Br 4p": 98, "P 3p": 1, "the rest": 1}, "shares_within_0.3_eV_of_the_conduction_band_bottom_percent": {"Br 4p": 70, "P 3p": 1, "the rest": 29}, "shares_of_the_highest_filled_state_percent": {"Br 4p": 97, "P 3p": 2, "the rest": 1}, "shares_of_the_lowest_empty_state_percent": {"Br 4p": 69, "P 3p": 1, "the rest": 30}}, "structure": {"cell": {"a": 9.432, "b": 7.595, "c": 14.328}, "sites": [["P", "4c", 0.1124, 0.25, 0.153], ["Br", "4c", 0.0708, 0.25, 0.3017], ["Br", "4c", 0.065, 0.25, 0.5232], ["Br", "4c", 0.0848, 0.25, 0.7985], ["Br", "4c", 0.3121, 0.25, 0.8766], ["Br", "4c", 0.4137, 0.25, 0.4223], ["Br", "8d", 0.2369, 0.0226, 0.1133]], "relaxed_in": "r²SCAN+rVV10", "starting_structure": "a measured one from the Crystallography Open Database"}, "ground_state": {"method": "r²SCAN+rVV10", "program": "our DFT code", "energy_above_hull_meV_per_atom": 0, "magnetic_order": "none"}, "notes_on_the_results": {"notes": ["Part of P 3p lies far down, among the s bands, which pull its lower mark down to −15.9 eV, and can pull its centre too, which comes out at −7.91 eV, so neither is given as a value.", "The remaining notes are on the crystal's structure and ground state.", "Its volume ends 6% smaller than in the measured structure from which it began. The calculation leaves out thermal and zero-point expansion."]}, "run_times": {"this_property": ["Our DFT code, r²SCAN+rVV10 single point with density of states (32 atoms, 36 k-points, 192-point k-mesh for the density of states): 91 s on 16 vCPUs (AMD EPYC)."]}}